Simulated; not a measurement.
{"formula": "Sm3NiAlS7", "space_group": "P6_3", "property": "dielectric response", "method": {"name": "r²SCAN finite displacements for the vibrations and the Born charges, by forces and Berry phases, and HSE06 perturbation theory for the electronic permittivity, at 0 K, in its magnetic order", "program": "our DFT code", "known_error": "In our tests of this method on magnetic insulators in which HSE06 gave a value, most of them with a U, the electronic permittivity was typically 5% from the measured one (12 crystals, whose mean errors reached 10%), and the static one typically 7% (15, many measured at room temperature, whose mean errors reached 21%), but no tested crystal had 4f in the core."}, "notes": ["The indices and the reflectance, at normal incidence, hold well below the gap and above the vibrations, and the polarisability is by Clausius and Mossotti's relation. A single permittivity is a mean over directions, and the single index and the reflectance follow from the mean electronic permittivity. The principal indices are listed lowest first, and the birefringence is their spread.", "Tensors have x along a and y in the plane of a and b, and a Born tensor is that of the atom at its site's listed position, with a row for each direction of the field. An element's sites are numbered in the structure's order.", "The listed frequencies are harmonic, at Γ and transverse, with each degenerate set given once. Stability away from Γ wasn't calculated.", "The static permittivity is for a cell that keeps its shape, so it leaves out any part from a piezoelectric strain.", "The remaining notes are on the crystal's structure and ground state.", "Sm is calculated as trivalent, with its 4f electrons held in the core, so their moment and levels are left out. Its PAW file is pslibrary's, regenerated with an added f projector that was set by agreement with VASP.", "Sm's empty 4f level may really lie below the conduction band, and narrow the gap.", "r²SCAN can choose the wrong magnetic order, or give one to a crystal that really has none."], "caution": "Some of these results are doubtful; see the notes after them.", "values": {"static_permittivity": 14.6, "electronic_permittivity": 6.38, "ionic_permittivity": 8.21, "refractive_index": 2.53, "principal_refractive_indices": [2.517, 2.517, 2.544], "birefringence": 0.027, "reflectance_below_the_gap": 0.187, "electronic_polarisability_Å3_per_formula_unit": 38.9, "static_permittivity_tensor": [[14.6, 0, 0], [0, 14.6, 0], [0, 0, 14.6]], "electronic_permittivity_tensor": [[6.34, 0, 0], [0, 6.34, 0], [0, 0, 6.47]], "born_charges_e": [{"site": "Sm", "mean": 4.12, "tensor": [[3.46, -0.19, 0.16], [-0.1, 5.17, 0.56], [0.18, 0.03, 3.73]]}, {"site": "Ni", "mean": 1.44, "tensor": [[0.98, -0.02, 0], [0.02, 0.98, 0], [0, 0, 2.37]]}, {"site": "Al", "mean": 2.59, "tensor": [[2.38, 0.04, 0], [-0.04, 2.38, 0], [0, 0, 3.01]]}, {"site": "S1", "mean": -2.4, "tensor": [[-2.27, 0.01, 0], [-0.01, -2.27, 0], [0, 0, -2.66]]}, {"site": "S2", "mean": -2.31, "tensor": [[-2.38, -0.04, 0.11], [-0.14, -1.95, -0.53], [0.02, -0.28, -2.6]]}, {"site": "S3", "mean": -2.35, "tensor": [[-2.53, 0.29, 0.23], [0.31, -2.49, -0.12], [0.34, -0.1, -2.04]]}], "infrared_active_frequencies_cm-1": [47, 80, 94, 100, 122, 145, 163, 167, 188, 198, 199, 210, 227, 239, 242, 267, 272, 285, 298, 362, 439, 477], "permittivity_that_each_adds": [0.02, 0.05, 0.11, 0.41, 0.24, 1.95, 0.14, 0.58, 1.3, 0.11, 0.18, 1.47, 0.26, 0.02, 0.03, 0.07, 0.69, 0.14, 0.04, 0.01, 0.26, 0.15], "other_optical_frequencies_cm-1": [72, 74, 89, 93, 102, 131, 137, 149, 158, 181, 190, 203, 211, 232, 242, 245, 258, 262, 274, 295, 298, 364, 454, 482], "highest_polar_longitudinal_frequency_cm-1": 498}, "structure": {"cell": {"a": 9.74, "c": 6.185}, "sites": [["Sm", "6c", 0.1554, 0.3763, 0], ["Ni", "2a", 0, 0, 0.3268], ["Al", "2b", "1/3", "2/3", 0.4242], ["S", "2b", "1/3", "2/3", 0.784], ["S", "6c", 0.0976, 0.2287, 0.5879], ["S", "6c", 0.0922, 0.5691, 0.276]], "relaxed_in": "r²SCAN", "starting_structure": "a calculated one from the Materials Project"}, "ground_state": {"method": "r²SCAN", "program": "our DFT code", "energy_above_hull_meV_per_atom": 0, "magnetic_order_without_4f_moments": "antiferromagnetic"}, "notes_on_the_results": {"notes": ["Perturbation theory here doesn't take r²SCAN with spin, so the electronic permittivity is HSE06's, on the same structure. The field's k-mesh was a little too coarse. So HSE06's response is corrected by half of the change that PBEsol+U shows from that mesh to a converged one, since HSE06's electronic permittivity changed by about that share in our tests. Uncorrected, the mean electronic permittivity is 6.28.", "Of the 8.21 that the ions add to the mean permittivity, 1.95 comes from the vibration at 145 cm⁻¹ (kinetic energy 47% S, 30% Sm and 22% Al), 1.47 from that at 210 cm⁻¹ (74% S and 18% Ni) and 1.30 from that at 188 cm⁻¹ (73% S, 14% Ni and 11% Sm). The lowest vibration that adds 0.1 or more is at 94 cm⁻¹ (65% Ni, 21% S and 12% Sm), and adds 0.11. The polar vibrations' mean frequency, weighted by what each adds and taken over inverse squares, is 169 cm⁻¹. That leaves out those under 94 cm⁻¹, which together add only 0.06.", "The lowest optical vibration's kinetic energy is 87% Sm and 12% S, and the highest one's 62% Al and 38% S.", "For comparison, the crystal was relaxed again and calculated wholly in PBEsol, with a U of 6.2 eV on Ni. Its volume there is 3.4% smaller. Its gap on the k-mesh is then 1.73 eV. That gives a mean electronic permittivity of 7.80 and a static one of 15.9, with the lowest vibration at 46 cm⁻¹. That relaxation, and any run in PBEsol with phonons or Berry phases, count in this record's times, but not in its values.", "The remaining notes are on the crystal's structure and ground state.", "Without a U, the gap in r²SCAN of a compound with moments on an open d shell can be several times too narrow."]}, "run_times": {"this_property": ["Our DFT code, r²SCAN finite-difference Γ-point phonons with their ground state (24 atoms, 45 k-points, spin-polarised): 37 min on 16 vCPUs (Intel Xeon).", "Our DFT code, r²SCAN single point with Berry-phase polarisation, 25 runs (24 atoms, 45 k-points, spin-polarised): 10 to 76 s each on 16 vCPUs, summing to 19 min.", "Our DFT code, HSE06 single point (24 atoms, 12 k-points, spin-polarised): 7.2 min on 16 vCPUs (Intel Xeon).", "Our DFT code, HSE06 DFPT permittivity and Born charges with their ground state (24 atoms, 12 k-points, spin-polarised): 32 min on 32 vCPUs (Intel Xeon).", "Our DFT code, PBEsol+U single point (24 atoms, 36 k-points, spin-polarised): 83 s on 4 vCPUs (AMD EPYC).", "Our DFT code, PBEsol+U single point, 2 runs (24 atoms, 96 k-points, spin-polarised): 42 to 73 s each on 16 vCPUs.", "Our DFT code, PBEsol+U single point with band energies, 4 runs (24 atoms, 96 k-points, spin-polarised): from 58 s to 2.9 min (both of those: bands at 41 k-points) on 16 vCPUs, summing to 7.2 min.", "Our DFT code, PBEsol+U DFPT permittivity and Born charges with their ground state, 2 runs (24 atoms, spin-polarised): 3.7 min (12 k-points) and 12 min (45 k-points, 96-point k-mesh for the field's response in a reduced basis) on 16 vCPUs (Intel Xeon).", "Our DFT code, PBEsol+U relaxation (24 atoms, 36 k-points, spin-polarised, 8 steps): 2.6 min on 16 vCPUs (AMD EPYC).", "Our DFT code, PBEsol+U DFPT Γ-point phonons, permittivity and Born charges with their ground state (24 atoms, 45 k-points, spin-polarised): 44 min on 16 vCPUs (AMD EPYC).", "Together these used 53 vCPU-hours."]}}